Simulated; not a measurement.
{"series": "Al on C's site in different crystals, at a charge of −1, as a scatterer of heat", "what_changes": "the host, in order of its own conductivity", "about": "These values are gathered from the members' own records, and the series may have further members that aren't given here. A pair of members is compared in the methods that have both. The methods disagree on it if two put it in opposite orders, each by more than any stated margin, and it's otherwise too close to tell if one is within that margin. Signs are counted likewise. A percentage is null where the mean size is within the margin. Agreement between methods doesn't show that they're right.", "quantities": [{"quantity": "the thermal resistivity that 1e20 defects per cm³ add at 300 K, in m K/kW", "methods_and_checks": ["Each value is from VASP's force constants in that method, our T-matrix for one defect, and phono3py's Boltzmann equation, with our own sum over the three lowest branches. HSE06 and PBEsol take part of their force constants from r²SCAN, so the three aren't independent. Scattering by free carriers is left out, and for dopants that give them the measured added resistivity is typically four times r²SCAN's. For other impurities r²SCAN's is typically off by a factor of 1.6, either way. Both missed our pass mark of 1.5. Defects nearly always lower the conductivity, so the tally of signs says little here."], "members": [{"member": "4H-SiC", "note": "It's at 2b (0.3333, 0.6667, 0.4381).", "r²SCAN": 2.72, "HSE06": 2.76, "PBEsol": 3.31}, {"member": "diamond", "r²SCAN": 0.963, "HSE06": 0.858, "PBEsol": 0.951}], "agreement": {"all methods": {"on_each_member's_sign": {"agree": 2, "disagree": 0}, "on_each_pair's_order": {"agree": 1, "disagree": 0}}, "HSE06 against r²SCAN": {"on_each_member's_sign": {"agree": 2, "disagree": 0}, "on_each_pair's_order": {"agree": 1, "disagree": 0}, "mean_difference": -0.0325, "mean_absolute_difference_as_percent_of_the_mean_size": 3.9, "mean_absolute_difference_in_changes_between_members_as_percent_of_their_mean_size": 8.3}, "PBEsol against r²SCAN": {"on_each_member's_sign": {"agree": 2, "disagree": 0}, "on_each_pair's_order": {"agree": 1, "disagree": 0}, "mean_difference": 0.289, "mean_absolute_difference_as_percent_of_the_mean_size": 16.3, "mean_absolute_difference_in_changes_between_members_as_percent_of_their_mean_size": 34.3}}}, {"quantity": "the fall in the conductivity, as a mean over directions, at 300 K with 1e20 defects per cm³, in per cent", "methods_and_checks": ["Each value is from VASP's force constants in that method, our T-matrix for one defect, and phono3py's Boltzmann equation, with our own sum over the three lowest branches. HSE06 and PBEsol take part of their force constants from r²SCAN, so the three aren't independent. Scattering by free carriers is left out, and for dopants that give them the measured added resistivity is typically four times r²SCAN's. For other impurities r²SCAN's is typically off by a factor of 1.6, either way. Both missed our pass mark of 1.5. Defects nearly always lower the conductivity, so the tally of signs says little here."], "members": [{"member": "4H-SiC", "note": "It's at 2b (0.3333, 0.6667, 0.4381).", "r²SCAN": 52.8, "HSE06": 55.6, "PBEsol": 57.8}, {"member": "diamond", "r²SCAN": 68.4, "HSE06": 68.3, "PBEsol": 67.9}], "agreement": {"margin": 1.0, "all methods": {"on_each_member's_sign": {"agree": 2, "disagree": 0}, "on_each_pair's_order": {"agree": 1, "disagree": 0}}, "HSE06 against r²SCAN": {"on_each_member's_sign": {"agree": 2, "disagree": 0}, "on_each_pair's_order": {"agree": 1, "disagree": 0}, "mean_difference": 1.35, "mean_absolute_difference_as_percent_of_the_mean_size": 2.4, "mean_absolute_difference_in_changes_between_members_as_percent_of_their_mean_size": 18.6}, "PBEsol against r²SCAN": {"on_each_member's_sign": {"agree": 2, "disagree": 0}, "on_each_pair's_order": {"agree": 1, "disagree": 0}, "mean_difference": 2.25, "mean_absolute_difference_as_percent_of_the_mean_size": 4.5, "mean_absolute_difference_in_changes_between_members_as_percent_of_their_mean_size": 35.3}}}, {"quantity": "the guest's mean stiffness against being moved alone, as a change in per cent from that of the atom that it replaces", "methods_and_checks": ["Each value is from VASP's force constants in that method, our T-matrix for one defect, and phono3py's Boltzmann equation, with our own sum over the three lowest branches. HSE06 and PBEsol take part of their force constants from r²SCAN, so the three aren't independent. Scattering by free carriers is left out, and for dopants that give them the measured added resistivity is typically four times r²SCAN's. For other impurities r²SCAN's is typically off by a factor of 1.6, either way. Both missed our pass mark of 1.5."], "members": [{"member": "4H-SiC", "note": "It's at 2b (0.3333, 0.6667, 0.4381).", "r²SCAN": -1.0, "HSE06": -5.0, "PBEsol": -8.0}, {"member": "diamond", "r²SCAN": -6.0, "HSE06": -10.0, "PBEsol": -8.0}], "agreement": {"margin": 2.0, "all methods": {"on_each_member's_sign": {"agree": 1, "disagree": 0, "too_close_to_tell": 1}, "on_each_pair's_order": {"agree": 0, "disagree": 0, "too_close_to_tell": 1}}, "HSE06 against r²SCAN": {"on_each_member's_sign": {"agree": 1, "disagree": 0, "too_close_to_tell": 1}, "on_each_pair's_order": {"agree": 1, "disagree": 0}, "mean_difference": -4.0, "mean_absolute_difference_as_percent_of_the_mean_size": 114.3, "mean_absolute_difference_in_changes_between_members_as_percent_of_their_mean_size": 0.0}, "PBEsol against r²SCAN": {"on_each_member's_sign": {"agree": 1, "disagree": 0, "too_close_to_tell": 1}, "on_each_pair's_order": {"agree": 0, "disagree": 0, "too_close_to_tell": 1}, "mean_difference": -4.5, "mean_absolute_difference_as_percent_of_the_mean_size": 128.6, "mean_absolute_difference_in_changes_between_members_as_percent_of_their_mean_size": 100.0}}}]}